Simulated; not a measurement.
{"formula": "Mn3Co4Sb", "space_group": "I4/mmm", "property": "plasma frequency and Fermi velocity", "method": {"name": "r²SCAN", "program": "The DFT code and BoltzTraP2 26.3.1", "known_error": "In our tests on 28 metals, its plasma frequencies missed the measured ones by 13% in the median and were mostly too high, most of all in the magnets Fe and FeSn, at 1.7 and 2.6 times the measured."}, "notes": ["BoltzTraP2 interpolated the bands from 1237 irreducible k-points. The sums over the Fermi surface are at 300 K, without spin–orbit coupling. The plasma frequency is Drude's, unscreened. All electrons are taken to have one mean free path λ, which isn't calculated. Correlations that make electrons heavier are left out.", "These are the figures of the magnetic order that is given, and can change much with that order.", "The remaining notes are on the crystal's structure and ground state.", "r²SCAN puts the magnetic metals Cr, Fe and Co too low in energy beside many of their compounds, so one that has been made can seem unstable, most of all where that element is among its competing phases.", "r²SCAN can give a metal moments that are too large, or that the real one lacks, and can choose the wrong order.", "r²SCAN's large moments on Mn made several metals' volumes over 5% too large in our tests."], "values": {"plasma_frequency_eV": 3.01, "rms_fermi_velocity_1e5_m_per_s": 3.27, "resistivity_times_mean_free_path_1e-16_ohm_m2": 20.7, "lowest_plasma_frequency_eV": 2.81, "highest_plasma_frequency_eV": 3.38, "resistivity_times_mean_free_path_along_best_axis_1e-16_ohm_m2": 19.0, "resistivity_times_mean_free_path_along_worst_axis_1e-16_ohm_m2": 21.6, "spin_polarisation_of_current_percent": 100}, "structure": {"cell": {"a": 4.117, "c": 11.693}, "sites": [["Mn", "2a", 0, 0, 0], ["Mn", "4e", 0, 0, 0.2494], ["Co", "8g", 0, 0.5, 0.1297], ["Sb", "2b", 0, 0, 0.5]], "relaxed_in": "r²SCAN", "starting_structure": "a guess, made by putting other elements into another crystal's structure, and relaxing or resizing it with learned potentials"}, "ground_state": {"method": "r²SCAN", "program": "dft", "energy_above_hull_meV_per_atom": 18, "magnetic_order": "ferromagnetic"}, "notes_on_the_results": {"notes": ["The plasma frequency is 2.81 eV in the ab plane and 3.38 along c, with a root mean square of 3.01.", "The resistivity times λ is 21.6 × 10⁻¹⁶ Ω m² in the ab plane and 19.0 along c, with a harmonic mean of 20.7.", "The mean plasma frequency is 3.01 eV for the majority spin and 0.10 eV for the minority spin, which add in squares. In these sums the two spins have 0.40 and 0.00 states per eV and atom. With one relaxation time, the current's spin polarisation is 100%, in favour of the majority spin."]}, "run_times": {"this_property": ["r²SCAN single point with band energies, 10 runs (8 atoms, 864 k-points, spin-polarised): from 13 s (bands at 87 k-points) to 25 s (bands at 320 k-points) on 16 vCPUs (AMD EPYC), summing to 3.1 min.", "BoltzTraP2, band interpolation and Boltzmann transport, 4 runs (8 atoms): from 8 s (12 bands, 87 irreducible k-points) to 22 s (13 bands, 1,237 irreducible k-points) on 4 vCPUs (AMD EPYC), summing to 53 s.", "Together these used 54 vCPU-minutes."]}}